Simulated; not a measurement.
{"formula": "SrAl2", "space_group": "Fd-3m", "property": "surface energy and work function", "of": {"face": "(1 1 0)", "terminations": ["Al, with SrAl at 1.46 Å beneath it as cut", "SrAl, with Al at 1.46 Å beneath it as cut"]}, "method": {"name": "r²SCAN on a slab", "program": "dft", "known_error": "In our r²SCAN tests, work functions were 0.2 eV too low on average and up to 0.7 (37 faces of 16 crystals), and five elements' mean surface energies within 21% of measurement; compounds' are untested."}, "notes": ["The surface stress is rough: in our test on one face of a metal, it went from 0.8 to 1.9 N/m with the mesh and the thickness.", "The cut breaks 29.0 Sr–Al (3.43 Å), 12.4 Al–Al (2.92 Å) and 4.1 Sr–Sr (3.58 Å) bonds per nm², for the two new faces together.", "The slab's two sides differ, so its energy and stress are their means, and any pair of numbers is in the order of the terminations.", "The slab is bare and stoichiometric. A learned potential (PET-OMat) chose its cut and starting positions, from which r²SCAN relaxed it, with its middle held. A reconstruction may have been missed, and no other thickness was tried.", "The remaining notes are on the crystal's structure and ground state.", "A real form can lie above another if it is made at high pressure or temperature. DFT can also misrank two forms, as r²SCAN puts rutile above anatase, and hcp Co above bcc."], "caution": "The crystal's structure or ground state is in some doubt; see the notes after the results.", "structure": {"origin_choice": 2, "cell": {"a": 8.262}, "sites": [["Sr", "8a", 0.125, 0.125, 0.125], ["Al", "16d", 0.5, 0.5, 0.5]], "relaxed_in": "r²SCAN", "starting_structure": "a calculated one from the Materials Project", "slab": {"atoms": 30, "thickness_A": 14.6, "surface_cell": {"a": 5.84, "b": 8.26, "gamma": 90.0}}}, "values": {"mean_surface_energy_J_per_m2": 0.96, "work_function_eV": [4.03, 2.83], "mean_tensile_surface_stress_averaged_over_directions_N_per_m": 0.2, "outer_atoms_move_out_from_slab_middle_A": [{"Al": -0.32}, {"Sr": 0.1, "Al": -0.14}]}, "ground_state": {"method": "r²SCAN", "program": "dft", "energy_above_hull_meV_per_atom": 16, "magnetic_order": "none"}, "notes_on_the_results": {"notes": ["Another cut of this face gives 0.88 J/m².", "The remaining notes are on the crystal's structure and ground state.", "The crystal lies 16 meV per atom above another structure of this formula, one from the Materials Project in space group Imma."]}, "run_times": {"this_property": ["The learned potential PET-OMat, first guess at the structure, which DFT may not use (6 atoms): 11 s on 4 vCPUs (AMD EPYC).", "The learned potential PET-OMat, screening and relaxations of candidate slabs, 4 runs (at most 112 atoms): from 38 s (1 face) to 3.0 min (7 faces) on 16 vCPUs (AMD EPYC), summing to 5.5 min.", "r²SCAN relaxation in a fixed cell, 7 runs (cell with vacuum): from 13 s (18 atoms, 49 k-points, 4 steps) to 63 s (48 atoms, 28 k-points, 5 steps) on 16 vCPUs (AMD EPYC), summing to 4.1 min.", "r²SCAN single point, 10 runs: from 12 s (18 atoms, 100 k-points, cell with vacuum) to 54 s (48 atoms, 50 k-points, cell with vacuum) on 16 vCPUs (AMD EPYC), summing to 5.1 min.", "r²SCAN single point, 3 runs (6 atoms): from 27 s (1,400 k-points) to 47 s (1,610 k-points) on 4 vCPUs (AMD EPYC), summing to 1.7 min.", "Together these used 4.0 vCPU-hours.", "These runs were for 7 cuts of its faces together."]}}